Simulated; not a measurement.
{"formula": "TlYbSe2", "space_group": "R-3m", "property": "band gap", "method": {"name": "HSE06, without phonons or spin–orbit coupling", "program": "dft", "known_error": "We have no test on such magnets, and in our tests on 44 magnetic insulators of 3d metals HSE06 missed the measured gap by 0.7 eV on average."}, "notes": ["Whether the gap is direct is judged in the zone of the magnetic cell, which is twice as large as the crystal's primitive cell and folds its bands.", "Spin–orbit coupling, which is left out, may narrow or close this gap.", "In our tests on 202 insulators with thallium, it took 0.15 eV off the gap in the median, and up to 1.0.", "HSE06 with spin–orbit coupling isn't set up here for magnets.", "The remaining notes are on the crystal's structure and ground state.", "r²SCAN binds trivalent Yb too weakly, by about 0.6 eV for each Yb atom beyond its usual error, and divalent YbCl₂ by 0.4, in our tests against measurement. It also puts Yb's filled 4f levels too high, which narrows the gap of a compound of divalent Yb or closes it.", "r²SCAN+rVV10 can give a metal moments that are too large, or that the real one lacks, and can choose the wrong order."], "caution": "The crystal's structure or ground state is in some doubt; see the notes after the results.", "structure": {"cell": {"a": 4.147, "c": 22.252}, "sites": [["Tl", "3a", 0, 0, 0], ["Yb", "3b", 0, 0, 0.5], ["Se", "6c", 0, 0, 0.2355]], "relaxed_in": "r²SCAN+rVV10", "starting_structure": "a calculated one from the Materials Project"}, "values": {"band_gap_eV": 0.56, "gap_type": "indirect", "least_direct_gap_eV": 1.04, "band_gap_with_spin_orbit_eV": null, "sizes_of_the_largest_moments_within_atomic_spheres_μB": {"Yb": 0.93}}, "ground_state": {"method": "r²SCAN+rVV10", "program": "dft", "energy_above_hull_meV_per_atom": 0, "band_gap_eV": 0.0, "band_gap_with_spin_orbit_eV": 0.0, "magnetic_order": "antiferromagnetic"}, "notes_on_the_results": {"notes": ["The structure was relaxed as a metal's, since r²SCAN+rVV10 leaves it no gap.", "The remaining notes are on the crystal's structure and ground state.", "With an open 4f shell on Yb, the crystal may really have a gap: in our tests r²SCAN left none in NaYbS₂, to which HSE06 gave 2.2 eV.", "Spin–orbit coupling takes the ground state's density of states at the Fermi level from 0.66 to 0.83 per eV per atom. So large a change may come from a sharp peak, and is then unreliable."]}, "run_times": {"this_property": ["HSE06 single point with band energies, 5 runs (8 atoms, 80 k-points, spin-polarised): from 17 min (bands at 8 k-points) to 34 min (bands at 15 k-points) on 16 vCPUs, summing to 2.1 h."]}}